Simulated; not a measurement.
{"series": "The Li–Sn system: Hall coefficients", "what_changes": "the structure, and the share of Sn where the formulas differ", "about": "These values are gathered from the members' own records, and the series may have further members that aren't given here. A pair of members is compared in the methods that have both. The methods disagree on it if two put it in opposite orders, each by more than any stated margin, and it's otherwise too close to tell if one is within that margin. Signs are counted likewise. A percentage is null where the mean size is within the margin. Agreement between methods doesn't show that they're right.", "quantities": [{"quantity": "the mean weak-field Hall coefficient at 295 K, for equal mean free paths, in 1e-10 m³/C", "methods_and_checks": ["Plane-wave PAW DFT, on perfect crystals at zero pressure, some of which may really be disordered, or stable only at another pressure or temperature. The main method is r²SCAN. Every method takes the main one's 0 K lattice. The transport is semiclassical, and the scattering isn't calculated: all states are assumed to have equal paths. The mean is a third of the Hall tensor's trace, and is negative for electrons. Our Hall coefficients missed their lab check, which was fixed beforehand for equal paths. In 15 nonmagnetic compounds at room temperature, two of them silicides and none an aluminide, the main method's differed from the measured ones by a median 59%, with one sign wrong, and 5 of 14 elements' signs were wrong too. For equal times the compounds' differed by 57%, with no sign wrong. With the phonons' own scattering they differed by 39%, with no sign wrong, in the 14 that gave a value. Most of the measurements are of films or were read off figures, and three doubtful ones were left out. Other studies of three of our worst misses, which we looked for only afterwards, differ from those used by up to tenfold and lie nearer to ours, so these figures may overstate our errors up to twofold."], "members": [{"member": "Li7Sn2 (Cmmm)", "note": "For a field along at least one axis, the Hall coefficient's sign depends on the scattering. In r²SCAN its ρλ differs 4.6-fold between directions, so a polycrystal's Hall coefficient can lie far from this mean.", "r²SCAN": -11.1, "PBEsol": -2.52, "LAK": -4.02, "HSE06": -13.3, "r²SCAN with spin–orbit coupling": -9.86}, {"member": "Li13Sn5 (P-3m1)", "note": "In r²SCAN its ρλ differs 2.1-fold between directions, so a polycrystal's Hall coefficient can lie far from this mean.", "r²SCAN": 4.12, "PBEsol": 4.05, "LAK": 4.08, "HSE06": 4.18, "r²SCAN with spin–orbit coupling": 4.09}, {"member": "Li5Sn2 (R-3m)", "r²SCAN": 2.69, "PBEsol": 2.77, "LAK": 2.59, "HSE06": 3.42, "r²SCAN with spin–orbit coupling": 2.87}, {"member": "LiSn (I4_1/amd)", "note": "In HSE06 the program warned of a possible lower state, with a gap or unpaired spins, though true metals can get that warning too. None was searched for.", "r²SCAN": 4.89, "PBEsol": 5.85, "LAK": 4.37, "HSE06": 5.13, "r²SCAN with spin–orbit coupling": 4.23}, {"member": "LiSn (P2/m)", "note": "In r²SCAN its bands' parts of the mean Hall coefficient for equal paths nearly cancel, so unequal scattering could change even its sign. In r²SCAN its ρλ differs 2.6-fold between directions, so a polycrystal's Hall coefficient can lie far from this mean.", "r²SCAN": 1.05, "PBEsol": 0.86, "LAK": 1.33, "HSE06": 1.09, "r²SCAN with spin–orbit coupling": 0.877}, {"member": "Li2Sn5 (P4/mbm)", "note": "For a field along at least one axis, the Hall coefficient's sign depends on the scattering. In r²SCAN its bands' parts of the mean Hall coefficient for equal paths nearly cancel, so unequal scattering could change even its sign.", "r²SCAN": 0.148, "PBEsol": 0.162, "LAK": 0.239, "HSE06": 0.05, "r²SCAN with spin–orbit coupling": 0.345}], "agreement": {"margin": 0.05, "all methods": {"on_each_member's_sign": {"agree": 5, "disagree": 0, "too_close_to_tell": 1}, "on_each_pair's_order": {"agree": 15, "disagree": 0}}, "PBEsol against r²SCAN": {"on_each_member's_sign": {"agree": 6, "disagree": 0}, "on_each_pair's_order": {"agree": 15, "disagree": 0}, "mean_difference": 1.56, "mean_absolute_difference_as_percent_of_the_mean_size": 41.2, "mean_absolute_difference_in_changes_between_members_as_percent_of_their_mean_size": 50.3}, "LAK against r²SCAN": {"on_each_member's_sign": {"agree": 6, "disagree": 0}, "on_each_pair's_order": {"agree": 15, "disagree": 0}, "mean_difference": 1.13, "mean_absolute_difference_as_percent_of_the_mean_size": 33.8, "mean_absolute_difference_in_changes_between_members_as_percent_of_their_mean_size": 42.0}, "HSE06 against r²SCAN": {"on_each_member's_sign": {"agree": 5, "disagree": 0, "too_close_to_tell": 1}, "on_each_pair's_order": {"agree": 15, "disagree": 0}, "mean_difference": -0.205, "mean_absolute_difference_as_percent_of_the_mean_size": 14.0, "mean_absolute_difference_in_changes_between_members_as_percent_of_their_mean_size": 16.8}, "r²SCAN with spin–orbit coupling against r²SCAN": {"on_each_member's_sign": {"agree": 6, "disagree": 0}, "on_each_pair's_order": {"agree": 15, "disagree": 0}, "mean_difference": 0.126, "mean_absolute_difference_as_percent_of_the_mean_size": 10.3, "mean_absolute_difference_in_changes_between_members_as_percent_of_their_mean_size": 11.6}}}, {"quantity": "the mean weak-field Hall coefficient at 295 K, for equal relaxation times, in 1e-10 m³/C", "methods_and_checks": ["Plane-wave PAW DFT, on perfect crystals at zero pressure, some of which may really be disordered, or stable only at another pressure or temperature. The main method is r²SCAN. Every method takes the main one's 0 K lattice. The transport is semiclassical, and the scattering isn't calculated: all states are assumed to have equal times. The mean is a third of the Hall tensor's trace, and is negative for electrons. Our Hall coefficients missed their lab check, which was fixed beforehand for equal paths. In 15 nonmagnetic compounds at room temperature, two of them silicides and none an aluminide, the main method's differed from the measured ones by a median 59%, with one sign wrong, and 5 of 14 elements' signs were wrong too. For equal times the compounds' differed by 57%, with no sign wrong. With the phonons' own scattering they differed by 39%, with no sign wrong, in the 14 that gave a value. Most of the measurements are of films or were read off figures, and three doubtful ones were left out. Other studies of three of our worst misses, which we looked for only afterwards, differ from those used by up to tenfold and lie nearer to ours, so these figures may overstate our errors up to twofold."], "members": [{"member": "Li7Sn2 (Cmmm)", "note": "For a field along at least one axis, the Hall coefficient's sign depends on the scattering. In r²SCAN its ρλ differs 4.6-fold between directions, so a polycrystal's Hall coefficient can lie far from this mean.", "r²SCAN": -8.21, "PBEsol": -5.47, "LAK": -5.09, "HSE06": -6.88, "r²SCAN with spin–orbit coupling": -7.89}, {"member": "Li13Sn5 (P-3m1)", "note": "In r²SCAN its ρλ differs 2.1-fold between directions, so a polycrystal's Hall coefficient can lie far from this mean.", "r²SCAN": 3.49, "PBEsol": 3.5, "LAK": 3.4, "HSE06": 3.6, "r²SCAN with spin–orbit coupling": 3.47}, {"member": "Li5Sn2 (R-3m)", "r²SCAN": 3.92, "PBEsol": 3.55, "LAK": 3.72, "HSE06": 3.97, "r²SCAN with spin–orbit coupling": 3.72}, {"member": "LiSn (I4_1/amd)", "note": "In HSE06 the program warned of a possible lower state, with a gap or unpaired spins, though true metals can get that warning too. None was searched for.", "r²SCAN": 6.48, "PBEsol": 6.52, "LAK": 6.05, "HSE06": 6.81, "r²SCAN with spin–orbit coupling": 5.29}, {"member": "LiSn (P2/m)", "note": "In r²SCAN its bands' parts of the mean Hall coefficient for equal paths nearly cancel, so unequal scattering could change even its sign. In r²SCAN its ρλ differs 2.6-fold between directions, so a polycrystal's Hall coefficient can lie far from this mean.", "r²SCAN": 0.643, "PBEsol": 0.626, "LAK": 0.81, "HSE06": 0.648, "r²SCAN with spin–orbit coupling": 0.639}, {"member": "Li2Sn5 (P4/mbm)", "note": "For a field along at least one axis, the Hall coefficient's sign depends on the scattering. In r²SCAN its bands' parts of the mean Hall coefficient for equal paths nearly cancel, so unequal scattering could change even its sign.", "r²SCAN": 0.35, "PBEsol": 0.315, "LAK": 0.399, "HSE06": 0.348, "r²SCAN with spin–orbit coupling": 0.328}], "agreement": {"margin": 0.05, "all methods": {"on_each_member's_sign": {"agree": 6, "disagree": 0}, "on_each_pair's_order": {"agree": 14, "disagree": 0, "too_close_to_tell": 1}}, "PBEsol against r²SCAN": {"on_each_member's_sign": {"agree": 6, "disagree": 0}, "on_each_pair's_order": {"agree": 14, "disagree": 0, "too_close_to_tell": 1}, "mean_difference": 0.395, "mean_absolute_difference_as_percent_of_the_mean_size": 13.9, "mean_absolute_difference_in_changes_between_members_as_percent_of_their_mean_size": 18.2}, "LAK against r²SCAN": {"on_each_member's_sign": {"agree": 6, "disagree": 0}, "on_each_pair's_order": {"agree": 15, "disagree": 0}, "mean_difference": 0.436, "mean_absolute_difference_as_percent_of_the_mean_size": 17.6, "mean_absolute_difference_in_changes_between_members_as_percent_of_their_mean_size": 21.8}, "HSE06 against r²SCAN": {"on_each_member's_sign": {"agree": 6, "disagree": 0}, "on_each_pair's_order": {"agree": 15, "disagree": 0}, "mean_difference": 0.304, "mean_absolute_difference_as_percent_of_the_mean_size": 7.9, "mean_absolute_difference_in_changes_between_members_as_percent_of_their_mean_size": 8.8}, "r²SCAN with spin–orbit coupling against r²SCAN": {"on_each_member's_sign": {"agree": 6, "disagree": 0}, "on_each_pair's_order": {"agree": 15, "disagree": 0}, "mean_difference": -0.186, "mean_absolute_difference_as_percent_of_the_mean_size": 7.6, "mean_absolute_difference_in_changes_between_members_as_percent_of_their_mean_size": 9.4}}}, {"quantity": "the transverse magnetoresistance at 295 K, in 10 T and for a path of 10 nm, in %", "methods_and_checks": ["Plane-wave PAW DFT, on perfect crystals at zero pressure, some of which may really be disordered, or stable only at another pressure or temperature. The main method is r²SCAN. Every method takes the main one's 0 K lattice. The transport is semiclassical, and the scattering isn't calculated: all states are assumed to have equal paths. It's a mean over three axes at right angles, and has no lab check."], "members": [{"member": "Li7Sn2 (Cmmm)", "r²SCAN": 1.7, "PBEsol": 2.3, "LAK": 2.1, "HSE06": 1.5, "r²SCAN with spin–orbit coupling": 1.7}, {"member": "Li13Sn5 (P-3m1)", "r²SCAN": 1.7, "PBEsol": 1.8, "LAK": 1.8, "HSE06": 1.7, "r²SCAN with spin–orbit coupling": 1.6}, {"member": "Li5Sn2 (R-3m)", "r²SCAN": 0.57, "PBEsol": 0.74, "LAK": 0.64, "HSE06": 0.45, "r²SCAN with spin–orbit coupling": 0.48}, {"member": "LiSn (I4_1/amd)", "note": "In HSE06 the program warned of a possible lower state, with a gap or unpaired spins, though true metals can get that warning too. None was searched for.", "r²SCAN": 4.3, "PBEsol": 4.3, "LAK": 4.3, "HSE06": 4.2, "r²SCAN with spin–orbit coupling": 3.7}, {"member": "LiSn (P2/m)", "r²SCAN": 3.0, "PBEsol": 3.3, "LAK": 2.9, "HSE06": 3.1, "r²SCAN with spin–orbit coupling": 2.7}, {"member": "Li2Sn5 (P4/mbm)", "r²SCAN": 7.5, "PBEsol": 8.5, "LAK": 7.0, "HSE06": 7.7, "r²SCAN with spin–orbit coupling": 8.3}], "agreement": {"margin": 0.01, "all methods": {"on_each_member's_sign": {"agree": 6, "disagree": 0}, "on_each_pair's_order": {"agree": 14, "disagree": 1}}, "PBEsol against r²SCAN": {"on_each_member's_sign": {"agree": 6, "disagree": 0}, "on_each_pair's_order": {"agree": 14, "disagree": 0, "too_close_to_tell": 1}, "mean_difference": 0.362, "mean_absolute_difference_as_percent_of_the_mean_size": 11.6, "mean_absolute_difference_in_changes_between_members_as_percent_of_their_mean_size": 15.2}, "LAK against r²SCAN": {"on_each_member's_sign": {"agree": 6, "disagree": 0}, "on_each_pair's_order": {"agree": 14, "disagree": 0, "too_close_to_tell": 1}, "mean_difference": -0.005, "mean_absolute_difference_as_percent_of_the_mean_size": 6.2, "mean_absolute_difference_in_changes_between_members_as_percent_of_their_mean_size": 11.8}, "HSE06 against r²SCAN": {"on_each_member's_sign": {"agree": 6, "disagree": 0}, "on_each_pair's_order": {"agree": 14, "disagree": 0, "too_close_to_tell": 1}, "mean_difference": -0.02, "mean_absolute_difference_as_percent_of_the_mean_size": 3.8, "mean_absolute_difference_in_changes_between_members_as_percent_of_their_mean_size": 6.3}, "r²SCAN with spin–orbit coupling against r²SCAN": {"on_each_member's_sign": {"agree": 6, "disagree": 0}, "on_each_pair's_order": {"agree": 14, "disagree": 0, "too_close_to_tell": 1}, "mean_difference": -0.0483, "mean_absolute_difference_as_percent_of_the_mean_size": 10.1, "mean_absolute_difference_in_changes_between_members_as_percent_of_their_mean_size": 18.1}}}]}